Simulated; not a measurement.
{"formula": "Ti5WMn4", "space_group": "P4/mmm", "property": "magnetic ground state among collinear orders", "method": {"name": "r²SCAN", "program": "dft", "known_error": "On metals of V to Ni other than oxides and halides in our tests, it told rightly whether a magnet has a net moment or is an antiferromagnet in 82 of 96, made strong magnets' net moments 14% too large on average, and gave moments to 13 of 22 that have no magnetic order. Its competing phases and elements may have used any of our builds. Put on one zero, their energies agreed within 0.13 meV per atom in nine of ten, but about one magnetic run in fifty ended in another state."}, "notes": ["The moments are spins alone, and a site's is that within a sphere whose radius is about 0.4 of its atom's shortest bond.", "A label such as Ti1 counts that element's sites, in the structure's order.", "The values with spin–orbit coupling rest on a further run, with no atom moved and the spins started along c. All the others leave it out.", "Plain r²SCAN's moments in the antiferromagnetic metals that we tested were about right where the measured ones are large, but 1 to 2 μB too high where those are about 2 μB or less. Plain r²SCAN also gives moments, small or large, to many metals that have no magnetic order.", "r²SCAN's large moments on Mn made several metals' volumes over 5% too large in our tests."], "caution": "Some of these results are doubtful; see the notes after them.", "structure": {"cell": {"a": 3.164, "c": 15.111}, "sites": [["Ti", "1a", 0, 0, 0], ["Ti", "2g", 0, 0, 0.1976], ["Ti", "2g", 0, 0, 0.3991], ["W", "1d", 0.5, 0.5, 0.5], ["Mn", "2h", 0.5, 0.5, 0.0996], ["Mn", "2h", 0.5, 0.5, 0.2925]], "relaxed_in": "r²SCAN", "starting_structure": "a calculated one from the Alexandria database"}, "values": {"magnetic_order": "antiferromagnetic", "kind_of_order_is_decided_in_this_method": true, "net_moment_μB_per_formula_unit": 0.0, "site_moments_μB": {"Ti1": [1.03, -1.03], "Ti2": [1.03, -1.03], "Ti3": [0.46, -0.46], "Mn1": [2.86, -2.86], "Mn2": [3.08, -3.08]}, "with_spin_orbit": {"sizes_of_spin_moments_μB": {"Ti": {"from": 0.46, "to": 1.03}, "Mn": {"from": 2.87, "to": 3.09}}}, "without_it_on_the_same_k_points": {"sizes_of_spin_moments_μB": {"Ti": {"from": 0.45, "to": 1.03}, "Mn": {"from": 2.88, "to": 3.1}}}, "list_of_orders": [{"order": "the ground state's order (spins opposed in all of the Mn2–Ti2 pairs at 2.65 Å, none of the Mn1–Mn2 pairs at 2.94 Å, none of the Mn1–Mn1 pairs at 3.01 Å, none at 3.13 Å and all of the Mn2–Mn2 pairs at 6.34 Å)", "energy_meV_per_magnetic_atom": -5.1}, {"order": "parallel spins on Mn1 and Mn2 with Ti1 and Ti2 opposed", "energy_meV_per_magnetic_atom": 0}, {"order": "spins opposed in all of the Mn2–Ti2 pairs at 2.65 Å, none of the Mn1–Mn2 pairs at 2.94 Å, all of the Mn1–Mn1 pairs at 3.01 Å, none at 3.13 Å and all of the Mn2–Mn2 pairs at 6.34 Å", "energy_meV_per_magnetic_atom": 47}]}, "ground_state": {"method": "r²SCAN", "program": "dft", "energy_above_hull_meV_per_atom": 39}, "notes_on_the_results": {"notes": ["By their coarse meshes of k-points, the list's energies can be several meV off.", "Spins are parallel out to 5.92 Å, and opposed in all of the Mn2–Mn2 pairs at 6.27 Å and in none of the Mn1–Mn1 pairs at 6.33 Å.", "This is the lowest state found from 34 collinear starts. The list's distances and energies, per Mn, are from rougher runs with fewer k-points, on the structure relaxed from parallel spins. With the two compared states relaxed and with the full k-points, this state lies 10.0 meV per Mn below the state whose large Mn spins are parallel. The list leaves out further states, from +51 up."]}}